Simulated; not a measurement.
{"formula": "Cs2LiLaF6", "space_group": "Fm-3m", "property": "refractive index and optical absorption", "method": {"name": "r²SCAN by independent particles, moved to HSE06's gap, without excitons, local fields, phonons or spin–orbit coupling", "program": "dft", "known_error": "In our tests on 54 crystals with direct gaps over 1.2 eV, it missed the refractive index measured below the gap by 3% on average, while Abbe numbers were about a quarter too high, and absorption near the edge was often only half the measured."}, "notes": ["r²SCAN misplaces the f levels of La, so the transitions from or to them are unreliable.", "The onsets rest on HSE06's gap, which is too narrow in such halides, and leave out excitons, which lower a real edge and so take back part of that error. In our tests on five, that gap lay from 1.5 eV under the measured edge of absorption to 0.3 above it.", "Coordinates of k are in the reciprocal axes of the conventional cell.", "The remaining notes are on the crystal's structure and ground state.", "The gap of a halide in r²SCAN is typically 25 to 35% too narrow, by our tests."], "caution": "Some of these results are doubtful; see the notes after them.", "values": {"refractive_index_at_long_wavelengths": 1.52, "electronic_permittivity": 2.31, "refractive_index_at_589_nm": 1.53, "abbe_number": 93, "onset_of_direct_absorption_at_1_per_μm_eV": 9.62, "onset_above_band_gap_eV": 0.43, "onset_of_direct_absorption_at_10_per_μm_eV": 9.86, "direct_absorption_at_589_nm_per_μm": 0, "efficiency_of_an_ideal_solar_cell_0.5_μm_thick_by_direct_absorption_percent": 0.0}, "structure": {"cell": {"a": 8.976}, "sites": [["Cs", "8c", 0.25, 0.25, 0.25], ["Li", "4a", 0, 0, 0], ["La", "4b", 0.5, 0.5, 0.5], ["F", "24e", 0.2405, 0, 0]], "relaxed_in": "r²SCAN", "starting_structure": "a calculated one from the Alexandria database"}, "ground_state": {"method": "r²SCAN", "program": "dft", "energy_above_hull_meV_per_atom": 66, "magnetic_order": "none"}, "notes_on_the_results": {"notes": ["Every transition is moved up by 2.00 eV, which makes the least direct gap 9.41 eV, as in HSE06. The band gap in HSE06 is 9.19 eV, and without phonons nothing is absorbed between the two.", "The transition across r²SCAN's least direct gap, at a point near k = (0.62, 0.62, 0), is forbidden or nearly so: its Kane energy 2|p|²/m is under 0.01 eV. The first transition at that point whose mean Kane energy is 1 eV or more lies 1.54 eV higher.", "Up to 16 eV, the mean ε₂, smoothed by 0.1 eV, has peaks of 3.0 at 11.1 eV, 2.7 at 12.7 eV and 4.1 at 15.1 eV.", "Spin–orbit coupling, which is left out, narrows the band gap by 0.06 eV, and may move the onsets by as much."]}, "run_times": {"this_property": ["HSE06 single point with band energies (10 atoms, 3×3×3 k-mesh, bands at 4 k-points): 10 s on 16 vCPUs (Intel Xeon).", "r²SCAN single point with independent-particle optics (10 atoms, 5×5×5 k-mesh, 91 bands, k·p interpolation between the k-points): 35 s on 4 vCPUs (Intel Xeon).", "r²SCAN single point with independent-particle optics (10 atoms, 5×5×5 k-mesh, 1 k-point for the optics, 39 empty bands): 12 s on 4 vCPUs (Intel Xeon).", "Together these used 5.8 vCPU-minutes."]}}